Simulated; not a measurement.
{"formula": "NbO2", "space_group": "I4_1/a", "property": "relaxed structure and ground state", "method": {"name": "PBE0", "program": "dft", "in_general": "The crystal is relaxed with density functional theory in a plane-wave PAW code, using PBE0, a hybrid functional with a quarter of exact exchange, with spin. DFT starts from a learned potential's guess (PET-MAD or PET-OMat) where that lies near the starting structure, and from the starting structure too where the guess goes far. A few collinear magnetic orders are tried wherever a moment survives, and the relaxation keeps the starting symmetry unless such an order lowers it. All this is at 0 K, for perfectly ordered crystals, without zero-point energy, spin–orbit coupling, a Hubbard U or long-range dispersion forces. Here r²SCAN relaxes each crystal first and searches its magnetic orders. PBE0 then relaxes it again on a coarser k-mesh, and its energy is corrected to the usual mesh by the change that r²SCAN shows between the two. In HSE06, where we tested it, that leaves an error of about 2 meV per atom in an insulator, and up to 20 in a metal. Where both functionals give a crystal no moments and a gap of over 0.15 eV, and r²SCAN shows that the coarser mesh displaces its structure, that is corrected in the same way.", "caveats": ["Here k is in the reciprocal axes of the conventional cell. PBE0 is meant for wide gaps. In our tests, those that it put under 5 eV were 0.5 eV too wide on average, though ZnO's and AgCl's were a little too narrow."]}, "values": {"volume_Å3_per_atom": 11.64, "density_g_per_cm3": 5.94, "formation_energy_eV_per_atom": -2.674, "band_gap_eV": 2.2, "least_direct_gap_eV": 2.34, "magnetic_order": "none"}, "structure": {"origin_choice": 2, "cell": {"a": 13.716, "c": 5.938}, "sites": [["Nb", "16f", 0.1142, 0.1249, 0.4733], ["Nb", "16f", 0.1251, 0.3854, 0.22], ["O", "16f", 0.0131, 0.3744, -0.0059], ["O", "16f", 0.0252, 0.3754, 0.5008], ["O", "16f", 0.125, 0.0243, 0.7502], ["O", "16f", 0.1248, 0.0134, 0.2554]], "relaxed_in": "PBE0", "starting_structure": "a measured one from the Crystallography Open Database", "before_relaxation": {"space_group": "I4_1/a", "origin_choice": 2, "cell": {"a": 13.7, "c": 5.987}, "sites": [["Nb", "16f", 0.118, 0.125, 0.483], ["Nb", "16f", 0.125, 0.383, 0.234], ["O", "16f", 0.014, 0.37, 0.001], ["O", "16f", 0.029, 0.375, 0.501], ["O", "16f", 0.124, 0.03, 0.743], ["O", "16f", 0.132, 0.016, 0.253]]}}, "measured": ["Measured at an unlisted temperature: a = 13.700 Å and c = 5.987 Å (Arkiv foer Kemi 19, 435, 1962; COD 1538349). The relaxed volume is 0.6% smaller. In the measured cell, the relaxed fractional coordinates put every atom within 0.11 Å of its measured place."], "notes_on_the_results": {"notes": ["Relaxed NbO₂: space group I4_1/a, 48 atoms in the primitive cell, 11.64 Å³ per atom, 5.94 g/cm³", "Neighbours: Nb1 has 6 O at 1.92 to 2.15 Å and 1 Nb at 2.65 Å [NbO₆ octahedron, uneven bonds, angles 80 to 99°]. Nb2 has 6 O at 1.91 to 2.16 Å and 1 Nb at 2.65 Å [NbO₆ octahedron, uneven bonds, angles 79 to 98°]. O1 has 3 Nb (1 at 2.01, 1 at 2.04 and 1 at 2.05 Å). O2 has 3 Nb (1 at 1.92, 1 at 2.14 and 1 at 2.16 Å). O3 has 3 Nb (1 at 1.91, 1 at 2.15 and 1 at 2.16 Å). O4 has 3 Nb (1 at 2.01, 1 at 2.04 and 1 at 2.06 Å).", "Formation energy: −2.674 eV per atom, from bcc Nb (space group Im-3m) and O₂ molecules.", "Magnetism: no moments. No lower state with moments came from a search in r²SCAN, or from a start with high spins in PBE0.", "r²SCAN had relaxed the crystal to 11.76 Å³ per atom.", "Band gap (PBE0): 2.20 eV, indirect, from a point near k = (0, 0, 0.56) to the zone-boundary point k = (1, 0, 0). The least direct gap is 2.34 eV, at the zone-boundary point k = (1, 0, 0). On this structure r²SCAN's gap is 0.68 eV, from a point near k = (0, 0, 0.56) to Γ, and its least direct gap is 0.75 eV. Here k is in the reciprocal axes of the conventional cell. PBE0 is meant for wide gaps. In our tests, those that it put under 5 eV were 0.5 eV too wide on average, though ZnO's and AgCl's were a little too narrow."]}, "run_times": {"this_calculation": ["The learned potential PET-MAD, first guess at the structure, which DFT may not use (48 atoms): 16 s on 4 vCPUs (Intel Xeon).", "r²SCAN single point, 5 runs (48 atoms): from 17 s (96 k-points) to 1.7 min (24 k-points, spin-polarised, light settings) on 16 vCPUs, summing to 3.1 min.", "r²SCAN single point, 2 runs (48 atoms): 16 s (24 k-points, light settings) and 16 s (3×3×3 k-mesh) on 4 vCPUs (AMD EPYC).", "r²SCAN relaxation (48 atoms, 45 k-points, 7 steps): 54 s on 16 vCPUs (AMD EPYC).", "PBE0 single point, 4 runs (48 atoms, 3×3×3 k-mesh): from 3.0 min to 10 min (spin-polarised) on 32 vCPUs (Intel Xeon), summing to 23 min.", "PBE0 single point (48 atoms, 24 k-points): 4.7 min on 16 vCPUs (AMD EPYC).", "PBEsol+U single point, 2 runs (48 atoms, 3×3×3 k-mesh, spin-polarised): 44 s to 1.7 min each on 16 vCPUs (AMD EPYC).", "PBE0 relaxation (48 atoms, 3×3×3 k-mesh, 7 steps): 16 min on 32 vCPUs (Intel Xeon).", "r²SCAN single point with band energies, 3 runs (48 atoms, 48 k-points): from 17 s (bands at 15 k-points) to 25 s (bands at 34 k-points) on 16 vCPUs (AMD EPYC), summing to 62 s.", "PBE0 single point with band energies (48 atoms, 24 k-points, bands at 2 k-points): 2.7 min on 32 vCPUs (AMD EPYC).", "Together these used 26 vCPU-hours."]}}